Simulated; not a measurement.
{"step": "Al(CH3)2Cl* → Al(CH3)Cl* + CH3*", "covered_by": "CH2CHCH2*, 3 in the cell, or 3.2 a nm²", "face": "NiAl(110)", "about": "Part of a network of reactions for the thermal atomic layer deposition of NiAl on itself. The slab was cut from the crystal at rev-vdW-DF2's lattice (a = 2.881 Å), and is 6.2 Å thick, with its lowest 50% of atoms held and Al and Ni outermost. In rev-vdW-DF2 it had the lowest surface energy of 8 endings of 5 low-index faces that aren't polar, each in its smallest cell, at chemical potentials midway between those of the film's equilibria with its two neighbouring solids. In rev-vdW-DF2's tests of this slab with Cl, CO and an adatom, a finer k-mesh than the energies' moved an energy of adsorption by up to 0.02 eV (1.2%), a wider cell (where the site was the same) by 0.01 eV (1.1%), and more held layers by 0.04 eV (2.9%), where the percentages are of those energies' mean size.", "method": "Plane-wave PAW DFT in our DFT code. rev-vdW-DF2 made the structures and vibrations, from starts that learned potentials proposed, and r²SCAN+rVV10, optB88-vdW and RPBE are single points on those structures. optB88-vdW is close kin to rev-vdW-DF2, so their agreement shows little. RPBE has no dispersion, so it binds large fragments too weakly, to the slab and to each other. A star marks what is adsorbed. Energies are electronic, with no zero-point energy unless they say so. PET-MAD ran with D3 dispersion. The slab is Al32Ni32, with its lowest 32 atoms held, in a cell of 0.94 nm² by 22.5 Å, with a dipole correction. Its k-mesh is 2×2 shifted for structures and 3×3 for energies, which are extrapolated from a Gaussian smearing of 0.2 eV. Each energy had a search for lower electronic states. rev-vdW-DF2's also tested for a magnet, and the other methods have spin only where it found one. In a bond or a structure the slab's atoms are marked (s) and the layer's (l), and z is from the slab's highest atom under the layer alone. Atoms count as bonded within 1.22 times the sum of their covalent radii plus 0.1 Å, and hollows of different stacking aren't told apart. Wavenumbers are with the slab held still, so by the reduced mass the stretch of a bond to one of its atoms is too low, by up to about half where that atom is much the lighter. The layer is held still too, so the stretch of a heavy atom's bond to one of its light atoms can be several times too low. The layer's copies are spectators, and whatever the equation names is added to them. Every structure has that same count, which stay whole on the slab but are arranged anew, and its energy is taken against the layer alone, as its own search arranged it, which needn't be the lowest way. What is added can squeeze the spectators into the rest of a small cell, which can cost more than on a wide face at this coverage. Only a metal atom that is added, bare or in a complex, may bond to spectators, and not if one of its ligands is their like. Any other bond to one counts as another species, and so as another step. Whether such a layer would form, or last at a process's temperature, isn't tested here. Each reactant and product is at its lowest found, in a cell of its own with the whole layer. But Al(CH3)2Cl* was sought by landing the free molecule, so a lower form may lie behind a barrier. A path may pass through such a form, and the values still count from the given one.", "the_layer_alone_in_rev-vdW-DF2": {"copies_by_their_bonds": {"C to 1 Ni (×3)": 2, "C to 1 Al; C to 1 Ni (×2)": 1}}, "search": "The learned potential PET-MAD began 18 scans and 40 guesses with the bonds half made, tried tops in 80 further arrangements of the spectators, and refined the lowest. DFT tried 3 of its lowest paths, and a lower one may exist. Moves between sites, of the spectators too, are taken to be faster than the step.", "known_errors": ["Against 15 barriers of small molecules on Ru, Rh, Ir and NiAl, derived from measurements (three are those of functionals that match molecular beams, one of them RPBE), the mean absolute error was 0.41 eV (46% of the mean size) in rev-vdW-DF2, 0.50 (55%) in r²SCAN+rVV10, 0.35 (39%) in optB88-vdW and 0.16 (18%) in RPBE. On average rev-vdW-DF2 put the 7 from the gas 0.56 eV (77%) too low, the 5 splittings on the surface 0.29 eV (31%) too low and the 3 recombinations 0.28 eV (22%) too high. In rev-vdW-DF2, 29 differences between them of over 0.2 eV (0.87 on average) were 58% off, and 86% had the right sign. So rev-vdW-DF2 missed our pass mark (0.2 eV and 25%, with differences under 50% off and 85% right in sign). RPBE met it. Trends between faces are barely tested. No measured case had a halogen, a precursor or a large ligand, or was on Mo or a silicide.", "In all 26 whole reactions that were checked against tabulated enthalpies (of metal halides, carbonyls and RuO₄), all four methods put the way from the gaseous precursor to the film too far uphill, by a mean 1.6 to 1.9 eV a molecule (47% to 57% of the mean size). Their spread doesn't show this error, and how it's shared among the steps is unknown.", "That check is of clean faces. Among spectators only two values were checked, water's binding among O on Ru and CO's barrier to burning among O on Rh (with 0.44 of a layer, against the measured 0.5), and the mean absolute error was 0.18 eV (20% of the mean size) in rev-vdW-DF2, 0.33 (37%) in r²SCAN+rVV10, 0.18 (21%) in optB88-vdW and 0.27 (30%) in RPBE. These are too few for a pass.", "A lower arrangement may exist. A fragment that is no step's reactant has seldom had such a start.", "Of 161 random states and tops on covered faces, a search twice as long from another seed found one lower by over 0.1 eV for 29 (18%), by 1.12 eV at most, and only a higher one for 25. It found one for 1 of the 2 that had none.", "In 14 random cases with no spin in the narrower cells, VASP's r²SCAN+rVV10 gave the saddles' heights over their two ends within 0.008 eV of this program's on average (1.0% of their mean size), and 0.04 eV at worst."], "outcome": "The top is a saddle that was converged on DFT's forces, with a negative curvature along its mode. DFT relaxations from its two sides gave the structures before and after it. Those could stop at 0.05 eV/Å, so either may be a shelf and no true minimum.", "top_above_the_reactants_eV": {"covered": {"rev-vdW-DF2": 0.66, "r²SCAN+rVV10": 0.69, "optB88-vdW": 0.7, "RPBE": 0.69, "range": "0.04 eV, 6% of their mean size (0.04 eV without RPBE)"}, "clean": {"rev-vdW-DF2": 0.27, "r²SCAN+rVV10": 0.26, "optB88-vdW": 0.29, "RPBE": 0.32}}, "top_above_the_free_molecule_eV": {"covered": {"rev-vdW-DF2": -0.46, "r²SCAN+rVV10": -0.71, "optB88-vdW": -0.44, "RPBE": 1.21, "range": "1.92 eV, 272% of their mean size (0.27 eV without RPBE)", "signs": "differ, but only by RPBE's"}, "clean": {"rev-vdW-DF2": -0.89, "r²SCAN+rVV10": -1.02, "optB88-vdW": -0.92, "RPBE": 0.06}}, "rise_of_the_top_from_the_clean_face_eV": {"rev-vdW-DF2": 0.43, "r²SCAN+rVV10": 0.31, "optB88-vdW": 0.48, "RPBE": 1.15, "range": "0.84 eV, 142% of their mean size (0.17 eV without RPBE)", "signs": "agree"}, "entrance": "PET-MAD pressed the molecule through the layer onto the slab and lifted it off in several ways, and DFT relaxed only the highest point of the lowest one or two, with the height of its centre held and springs that keep its bonds from stretching far, which can raise it. A point whose layer then moved by over 0.8 Å is passed over, so the easiest way in may be lower. It lay 2.6 Å from the slab, and at -0.67 eV against the free molecule in rev-vdW-DF2. So no clear barrier over the gas was seen, but the potential may hide one further in. The layer moved by up to 0.7 Å in that relaxation, so a point further in may lie higher.", "rates": {"about": "By transition-state theory, at kT/h over the highest in free energy of the top and the two sides, with no tunnelling, diffusion or count of equivalent paths. Where two fragments meet, a constant is per site, and is to be multiplied by both coverages. The adsorbate's atoms vibrate harmonically on a rigid slab, with imaginary modes and those under 50 cm⁻¹ raised to that, which understates the entropy of what is loosely bound. They leave out the layer's own vibrations and the entropy of its arrangements. The products apart have no energy here, so no rise to them is counted.", "°C": [200, 300, 400], "forward": {"rev-vdW-DF2_zero_point_change_to_the_top_eV": 0.01, "rev-vdW-DF2_prefactor_over_the_top_at_300_°C_per_s": "1.9e+12", "log10_rate_constant_per_s": {"rev-vdW-DF2": [5.1, 6.4, 7.2], "r²SCAN+rVV10": [4.8, 6.1, 7.0], "optB88-vdW": [4.7, 6.0, 6.9], "RPBE": [4.8, 6.1, 7.0], "range": [0.4, 0.4, 0.3], "range_without_RPBE": [0.4, 0.4, 0.3]}}, "from_the_gas": {"about": "Of an ideal gas that is trapped at every collision, and then either leaves or takes this step, on 15 sites a nm². It assumes a free way to where the path begins, which may be a ready hole in the layer, so the real chance may be orders of magnitude lower.", "collisions_per_site_and_s_at_10_Pa": [8400.0, 7600.0, 7000.0], "log10_chance_per_collision_if_the_way_in_is_free": {"rev-vdW-DF2": [-2.5, -3.2, -3.6], "r²SCAN+rVV10": [-0.3, -1.1, -1.8], "optB88-vdW": [-2.8, -3.4, -3.8], "RPBE": [-20.3, -17.9, -16.1], "range": [20.0, 16.8, 14.3], "range_without_RPBE": [2.5, 2.3, 2.0]}}}, "in_rev-vdW-DF2": {"apart": {"Al(CH3)2Cl*": "Al to 1 Ni; Cl to 1 Ni", "CH3*": "C to 1 Al and 2 Ni"}, "along_the_path": {"before": {"eV_against_the_top_on_the_structures_mesh": -0.35, "parting_Al1–C6_Å": 2.15, "bonded": "Al to 2 Al and 2 Ni; C to 1 Ni"}, "top": {"eV_against_the_top_on_the_structures_mesh": 0.0, "parting_Al1–C6_Å": 2.98, "bonded": "Al to 1 Ni; C to 1 Ni"}, "after": {"eV_against_the_top_on_the_structures_mesh": -0.16, "parting_Al1–C6_Å": 3.55, "bonded": "Al to 2 Al and 2 Ni; C to 1 Ni; Al to a spectator's C"}}, "at_the_top": {"bonds_to_the_slab_Å": {"Al1–Ni(s)": [2.28], "C6–Ni(s)": [2.03]}, "own_bonds_Å": {"Al1–C2": 1.98, "Al1–Cl10": 2.22}, "bader_charge_e": 0.15, "bader_charges_e": {"Al1": 2.05, "C2": -0.69, "C6": -0.26, "Cl10": -0.81}, "work_function_eV": {"the_layer_alone": 3.77, "with_it": 4.24}, "wavenumbers_cm-1": "31 80 96 127 148 156 183 212 240 247 316 394 401 595 629 635 647 656 1169 1173 1392 1404 1407 1449 2928 2933 2985 2994 3025 3028", "to_the_nearest_spectators_Å": ["H7–H(l) 1.92", "Cl10–H(l) 2.42", "Al1–C(l) 2.84"], "structure_Å": "Al1 0.00 0.00 2.01; C2 -0.96 1.00 3.42; H3 -0.25 1.69 3.90; H4 -1.30 0.31 4.22; H5 -1.83 1.60 3.11; C6 1.95 2.25 1.98; H7 2.95 2.59 2.30; H8 1.83 1.29 2.51; H9 1.23 2.95 2.43; Cl10 1.46 -1.14 3.22; Ni(s) -0.02 -0.05 -0.27; Ni(s) 1.67 2.20 -0.04; H(l) 4.85 2.48 2.09; H(l) 1.05 -3.30 2.22; C(l) -1.73 -2.23 2.29"}}, "notes": ["In RPBE the reactant lies above the free molecule at this structure, so barriers and rates from that state mean little there."], "doubts": ["Some of these results are doubtful; see the notes after them."], "notes_on_the_results": {"doubts": ["On a rigid slab the saddle has no imaginary mode, so its lowest one is left out of the rates."]}, "run_times": ["a search for a fragment's layers with the learned potential PET-MAD (144 atoms): 3,710 s on 16 vCPUs (Intel Xeon).", "anneals by molecular dynamics, and relaxations with a learned potential, and not DFT (88 atoms): 107 s on one shared H100.", "relaxations with a learned potential, and not DFT (88 atoms): 1 s on one shared H100.", "rev-vdW-DF2 relaxation of a slab in our DFT code, 5 runs (88 atoms): 65 to 156 s each on 16 vCPUs (AMD EPYC).", "rev-vdW-DF2 single point on a slab in our DFT code, with a search for lower electronic states, 4 runs (88 to 98 atoms): 17 to 888 s each on 16 vCPUs (AMD EPYC, Intel Xeon).", "a search for a fragment's poses with the learned potential PET-MAD (74 atoms): 633 s on 16 vCPUs (AMD EPYC).", "a search for a step's saddles with the learned potential PET-MAD, 2 runs (74 to 98 atoms): 426 to 1,318 s each on 16 vCPUs (AMD EPYC).", "a search for a fragment's poses among spectators with the learned potential PET-MAD (98 atoms): 1,260 s on 16 vCPUs (Intel Xeon).", "rev-vdW-DF2 search for a saddle and its ends in our DFT code, with the learned potential PET-MAD choosing the steps (98 atoms): 869 s on 16 vCPUs (Intel Xeon).", "r²SCAN+rVV10 single point on a slab in our DFT code, with a search for lower electronic states, 2 runs (88 to 98 atoms): 126 to 332 s each on 16 vCPUs (AMD EPYC, Intel Xeon).", "optB88-vdW single point on a slab in our DFT code, with a search for lower electronic states, 2 runs (88 to 98 atoms): 24 to 177 s each on 16 vCPUs (AMD EPYC, Intel Xeon).", "RPBE single point on a slab in our DFT code, with a search for lower electronic states, 2 runs (88 to 98 atoms): 37 to 59 s each on 16 vCPUs (AMD EPYC, Intel Xeon).", "rev-vdW-DF2 force constants of an adsorbate by finite differences in our DFT code, 2 runs (98 atoms): 423 to 538 s each on 16 vCPUs (AMD EPYC, Intel Xeon)."]}